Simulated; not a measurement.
{"material": "amorphous Sc₂O₃", "defect": "interstitial O", "method": "These results are calculated by density functional theory, in the hybrid HSE06 unless a key names another functional. The film is modelled by 6 periodic cells, with no surface, which were chosen from 11 for a low energy and a wide gap. First the learned potential PET-MAD-S 1.6 quenched them from the melt at about 300 K/ps, with springs to keep hot anions from pairing. r²SCAN then aged each by keeping whichever of over 100 local disturbances lowered it, and r²SCAN+rVV10 relaxed it to zero stress. Plain r²SCAN then relaxed its atoms once more. Each site is a random hollow of a cell. The film only relaxes about the defect, and isn't melted or annealed with it. The search can move the defect by a bond or more, and to another place at each charge. Our plane-wave PAW DFT code relaxed each charge at fixed volume and spin, first in r²SCAN (500 eV) from distorted starts and from the neighbouring charges' structures, and then in HSE06 (450 eV) from the best of those, at Γ. Spin–orbit coupling and zero-point motion are left out. Charged cells have Kumagai and Oba's correction, and vertical levels that of Gake et al., both in our own code, with the film's dielectric constants from perturbation theory in r²SCAN, at Γ in one to three of its cells.", "known_error": "In our tests, mostly on vacancies, H and main-group guests in oxides and nitrides, a site's thermodynamic level in HSE06 moved by 0.05 eV in VASP at the same structures (root mean square), by 0.2 in a cell four times as large, and by 0.2 with 60% more starts, which moved a mean of six sites by 0.1. Most hardly moved, and a few by 1 eV or more. Those starts moved HSE06's vertical levels by 0.4 eV, and formation energies in both HSE06 and r²SCAN by 0.2, apart from two sites in Si₃N₄. Where we compared them, HSE06's gaps of such cells lay from about 1.5 eV under measured ones (SiO₂ and AlN) to about 1 over (Nb₂O₅), so whether a level near an edge is in a real film's gap isn't settled.", "check_against_measurements": "In HSE06, eleven vertical levels in amorphous oxides were 0.9 eV from measured absorption, photoemission and detrapping energies (root mean square), which misses our bar of 0.6, though an absorption also has the attraction that these leave out. The error in a change was 1.2 eV, against 2.1 for predicting none. HSE06's thermodynamic levels in two silicate glasses failed against redox potentials in melts: under 80% of pairs were in order, and changes were worse than predicting none. A melt compensates each charge and these cells don't, and the errors follow the defect's charge, by about 1 eV for each unit.", "definitions": "A level is the Fermi level at which two relaxed charges are equal in energy, whatever barrier lies between them. A vertical level keeps the atoms of its first charge, and has no attraction between electron and hole. Each method's edges are its own highest filled and lowest empty levels of the same cell with nothing added. They can be tail states, and they and the film's own traps can lie on the miscoordinated atoms that a fast quench leaves. U is the level at which a charge gains an electron less that at which it loses one. It is given only at sites where every carrier is on or beside the defect, so its mean needn't be the difference of the mean levels. A carrier counts as spread if under about half of it lies in a sphere of 15 atoms' volume. So small a cell can't hold a shallow, hydrogen-like state. A state with no unpaired electron is spin-restricted. Each method has its own state of each charge, which is the lowest that it found, except that one with a spread carrier has to be 0.7 eV lower to count, and one with a carrier trapped elsewhere 0.5 eV. Charges that weren't tried can be lower, as the film itself can trap further carriers. A bond is any contact within 0.45 Å of the covalent radii's sum that no third atom bridges at over 80°. Formation energies have the Fermi level at the method's own valence edge, and exchange atoms with O₂ molecules. They leave out what the glass itself gained, where undoing the defect shows a gain. An atom's spin or share is that in its Voronoi cell.", "charges_tried": ["+1", "0", "−1", "−2"], "site": "1 of 6", "place_angstrom": [-0.15, 8.51, 1.27], "the_host_cells_atoms_by_number_of_bonds_in_r2scan": {"O": {"3": 4, "4": 51, "5": 8}, "Sc": {"5": 5, "6": 28, "7": 9}}, "structure_before_relaxing_made_from_the_r2scan_host": {"lattice_angstrom": [[10.587, -0.174, -0.213], [-0.176, 10.63, -0.289], [-0.214, -0.291, 10.99]], "positions_angstrom": {"O1": [7.48, 3.01, 3.2], "O2": [3.32, 0.96, 7.5], "O3": [-0.55, 3.0, 2.89], "O4": [5.88, 6.0, 7.72], "O5": [9.11, 4.94, 4.16], "O6": [10.63, 7.21, -0.68], "O7": [1.96, 3.74, 3.18], "O8": [6.01, 0.62, 4.4], "O9": [0.87, 6.06, 4.44], "O10": [5.99, 0.37, 7.21], "O11": [0.23, 1.88, 7.98], "O12": [7.01, 1.21, 1.12], "O13": [8.42, 7.66, 8.18], "O14": [2.43, 4.16, 0.59], "O15": [3.97, 6.04, 3.98], "O16": [9.09, 2.67, 5.72], "O17": [1.48, 0.94, 2.59], "O18": [4.4, 0.67, 1.98], "O19": [3.49, 9.2, 10.51], "O20": [4.55, 3.31, 3.71], "O21": [0.5, -0.66, 5.64], "O22": [2.6, 6.56, 9.96], "O23": [5.33, 4.01, 9.64], "O24": [2.89, 8.97, 2.22], "O25": [9.31, 7.38, 5.75], "O26": [5.19, 6.77, 10.14], "O27": [-0.22, 4.79, 1.1], "O28": [3.44, 3.02, 5.84], "O29": [7.9, 5.2, 9.62], "O30": [2.44, 8.06, 5.37], "O31": [6.29, 8.31, 6.71], "O32": [7.9, 6.44, 2.11], "O33": [9.21, 9.9, 1.28], "O34": [9.3, -0.58, 9.27], "O35": [10.46, 4.31, 9.16], "O36": [2.51, 6.45, 1.64], "O37": [7.63, 8.29, 3.86], "O38": [5.74, 8.94, 1.67], "O39": [5.2, 6.13, 1.6], "O40": [1.0, 9.9, 7.99], "O41": [2.87, 3.74, 8.76], "O42": [10.04, 1.95, 0.08], "O43": [3.47, 8.77, 7.67], "O44": [2.17, 1.66, -0.06], "O45": [3.41, 0.31, 4.92], "O46": [8.41, 10.31, 6.4], "O47": [7.67, 4.02, 0.64], "O48": [0.85, 4.42, 6.59], "O49": [7.68, 2.36, 9.05], "O50": [4.76, 1.13, 10.14], "O51": [6.19, 9.74, 9.3], "O52": [3.43, 5.86, 6.79], "O53": [4.94, 3.3, 1.1], "O54": [5.1, 8.5, 4.46], "O55": [0.17, 8.19, 3.0], "O56": [0.59, 7.31, 7.88], "O57": [0.76, 9.56, 10.6], "O58": [7.57, 7.7, 10.86], "O59": [9.23, 0.4, 3.84], "O60": [1.06, 2.11, 5.28], "O61": [6.05, 3.31, 6.33], "O62": [6.46, 5.66, 4.92], "O63": [8.41, 4.9, 7.05], "Sc64": [0.43, 0.69, 9.72], "Sc65": [6.79, 9.69, 5.19], "Sc66": [2.12, 2.69, 7.25], "Sc67": [1.84, 8.38, 9.21], "Sc68": [9.62, 8.96, -0.51], "Sc69": [0.35, 4.0, 4.53], "Sc70": [4.34, 7.64, 6.19], "Sc71": [6.87, 6.0, 0.25], "Sc72": [2.42, 10.6, 0.84], "Sc73": [9.07, 3.46, 10.37], "Sc74": [7.63, 3.8, 5.05], "Sc75": [2.07, 7.37, 3.38], "Sc76": [7.68, 0.33, 8.44], "Sc77": [1.48, 6.38, 6.34], "Sc78": [4.59, -0.18, 8.61], "Sc79": [3.7, 4.7, 2.22], "Sc80": [9.48, 6.92, 3.88], "Sc81": [7.75, 8.57, 1.82], "Sc82": [3.38, 2.72, 10.42], "Sc83": [9.91, 3.48, 7.35], "Sc84": [4.92, 1.54, 5.99], "Sc85": [3.99, 7.6, 0.64], "Sc86": [2.63, 2.05, 4.07], "Sc87": [4.37, 9.93, 3.23], "Sc88": [5.88, 6.88, 3.39], "Sc89": [9.96, 0.89, 5.66], "Sc90": [6.76, 4.19, 8.17], "Sc91": [5.75, 2.14, 2.66], "Sc92": [8.86, 1.32, 2.06], "Sc93": [9.84, 8.84, 7.05], "Sc94": [1.0, 2.92, 1.47], "Sc95": [9.56, 6.1, 8.72], "Sc96": [1.3, 5.83, 0.1], "Sc97": [4.56, 4.62, 5.35], "Sc98": [8.75, 4.43, 2.25], "Sc99": [5.46, 10.43, 0.2], "Sc100": [2.15, 9.95, 6.21], "Sc101": [6.19, 2.47, 10.73], "Sc102": [4.03, 5.48, 8.83], "Sc103": [7.51, 6.69, 6.39], "Sc104": [6.52, 7.75, 8.96], "Sc105": [0.09, 10.14, 3.21], "O106": [-0.15, 8.51, 1.27]}}, "gap_in_hse06_ev": 5.59, "gap_in_r2scan_ev": 4.3, "levels": [{"charges": "+1/0", "above_valence_edge_in_hse06_ev": 0.58, "below_conduction_edge_in_hse06_ev": 5.0, "above_valence_edge_in_r2scan_ev": -0.1}, {"charges": "0/−1", "above_valence_edge_in_hse06_ev": 2.82, "below_conduction_edge_in_hse06_ev": 2.77, "above_valence_edge_in_r2scan_ev": 1.89}, {"charges": "−1/−2", "above_valence_edge_in_hse06_ev": 1.77, "below_conduction_edge_in_hse06_ev": 3.82, "above_valence_edge_in_r2scan_ev": 0.94}, {"charges": "0/−2", "above_valence_edge_in_hse06_ev": 2.3, "below_conduction_edge_in_hse06_ev": 3.29, "above_valence_edge_in_r2scan_ev": 1.41}], "vertical_levels": [{"from_charge": "+1", "to_charge": "0", "above_valence_edge_in_hse06_ev": 3.12, "below_conduction_edge_in_hse06_ev": 2.47}, {"from_charge": "−1", "to_charge": "0", "above_valence_edge_in_hse06_ev": 0.0, "below_conduction_edge_in_hse06_ev": 5.59}, {"from_charge": "−1", "to_charge": "−2", "above_valence_edge_in_hse06_ev": 4.11, "below_conduction_edge_in_hse06_ev": 1.48}, {"from_charge": "−2", "to_charge": "−1", "above_valence_edge_in_hse06_ev": 0.2, "below_conduction_edge_in_hse06_ev": 5.39}], "u_by_charge_in_hse06_ev": {"0": 2.24, "−1": -1.06}, "gained_by_the_glass_itself_in_hse06_ev": 0.02, "states_in_hse06": [{"charge": "+1", "unpaired_electrons": 1, "carriers": "on or beside the defect", "lowest_of_the_charges_tried_at_fermi_levels": "below 0.58 eV", "formation_energy_in_hse06_ev": -0.2, "formation_energy_in_r2scan_ev": 0.35, "correction_included_in_hse06_ev": 0.15, "bonds_of_the_added_O": "O at 1.31, Sc at 2.30 Å", "new_bonds_between_anions": ["O6–O106 at 1.31 Å"], "atoms_with_most_spin": [{"atom": "O106", "spin": 0.62}, {"atom": "O6", "spin": 0.34, "from_the_added_atom_angstrom": 1.3, "bonds": "O at 1.31, Sc at 2.16, Sc at 2.23, Sc at 2.27 Å"}], "other_minima": [{"uncorrected_energy_over_this_in_hse06_ev": 0.08, "unpaired_electrons": 1}], "unpaired_electrons_tried_in_either_method": [1, 3], "starts": {"HSE06": 2, "r²SCAN": 22}, "largest_force_ev_per_angstrom": 0.012, "relaxed_positions_of_atoms_that_moved_over_0.15_angstrom": {"O33": [9.13, 9.99, 1.4], "O42": [10.21, 2.03, -0.19], "O55": [0.22, 8.27, 3.18], "O59": [9.1, 0.31, 4.07], "Sc68": [9.53, 9.17, -0.43], "Sc92": [8.59, 1.32, 2.46], "Sc95": [9.44, 6.06, 8.56], "Sc96": [1.37, 5.68, 0.12], "O106": [-0.2, 7.5, 0.87]}}, {"charge": "0", "unpaired_electrons": 0, "carriers": "on or beside the defect", "lowest_of_the_charges_tried_at_fermi_levels": "above 0.58 eV and below 2.30 eV", "formation_energy_in_hse06_ev": 0.38, "formation_energy_in_r2scan_ev": 0.25, "bonds_of_the_added_O": "O at 1.45, Sc at 2.15, Sc at 2.19, Sc at 2.23 Å", "O_atoms_that_moved_over_1.2_angstrom_and_may_have_moved_the_defect": 1, "new_bonds_between_anions": ["O32–O106 at 1.45 Å"], "unpaired_electrons_tried_in_either_method": [0, 2], "starts": {"HSE06": 2, "r²SCAN": 26}, "largest_force_ev_per_angstrom": 0.006, "relaxed_positions_of_atoms_that_moved_over_0.15_angstrom": {"O32": [7.44, 6.27, 2.01], "O42": [10.18, 2.0, -0.16], "O55": [0.33, 8.3, 3.13], "O59": [9.12, 0.34, 4.04], "Sc71": [6.58, 5.73, 0.1], "Sc80": [9.66, 6.93, 3.93], "Sc92": [8.63, 1.33, 2.42], "O106": [-1.75, 6.82, 2.18]}}, {"charge": "−1", "unpaired_electrons": 1, "carriers": "on or beside the defect", "formation_energy_in_hse06_ev": 3.21, "formation_energy_in_r2scan_ev": 2.14, "correction_included_in_hse06_ev": 0.01, "bonds_of_the_added_O": "Sc at 2.07, Sc at 2.13, Sc at 2.18 Å", "O_atoms_that_moved_over_1.2_angstrom_and_may_have_moved_the_defect": 1, "atoms_with_most_spin": [{"atom": "O106", "spin": 0.65}, {"atom": "O32", "spin": 0.32, "from_the_added_atom_angstrom": 2.1, "bonds": "Sc at 2.07, Sc at 2.13, Sc at 2.18, Sc at 2.23 Å"}], "other_minima": [{"uncorrected_energy_over_this_in_hse06_ev": 0.31, "unpaired_electrons": 1}], "unpaired_electrons_tried_in_either_method": [1], "starts": {"HSE06": 2, "r²SCAN": 22}, "largest_force_ev_per_angstrom": 0.03, "relaxed_positions_of_atoms_that_moved_over_0.15_angstrom": {"O6": [10.73, 7.35, -0.75], "O16": [9.18, 2.79, 5.66], "O21": [0.49, -0.57, 5.77], "O32": [7.27, 6.17, 1.99], "O33": [9.2, 9.91, 1.48], "O36": [2.33, 6.48, 1.65], "O39": [4.88, 6.13, 1.6], "O42": [10.2, 1.99, -0.18], "O47": [7.74, 3.83, 0.61], "O53": [5.07, 3.46, 1.01], "O55": [0.43, 8.41, 3.25], "O58": [7.67, 7.91, 10.75], "O59": [9.1, 0.39, 4.08], "Sc65": [6.92, 9.63, 5.07], "Sc67": [1.7, 8.32, 9.27], "Sc68": [9.68, 9.11, -0.36], "Sc71": [6.35, 5.49, 0.26], "Sc79": [3.51, 4.75, 2.26], "Sc80": [9.71, 6.97, 3.91], "Sc81": [7.8, 8.32, 1.75], "Sc89": [9.97, 0.95, 5.82], "Sc91": [5.66, 2.26, 2.55], "Sc92": [8.6, 1.39, 2.46], "Sc95": [9.43, 6.16, 8.84], "Sc98": [8.82, 4.64, 2.1], "Sc101": [6.29, 2.3, 10.64], "Sc104": [6.57, 7.66, 9.09], "Sc105": [0.03, 10.28, 3.3], "O106": [-1.34, 6.94, 2.11]}}, {"charge": "−2", "unpaired_electrons": 0, "lowest_of_the_charges_tried_at_fermi_levels": "above 2.30 eV", "formation_energy_in_hse06_ev": 4.97, "formation_energy_in_r2scan_ev": 3.08, "correction_included_in_hse06_ev": 0.2, "bonds_of_the_added_O": "Sc at 2.04, Sc at 2.13, Sc at 2.16, Sc at 2.32 Å", "O_atoms_that_moved_over_1.2_angstrom_and_may_have_moved_the_defect": 2, "other_minima": [{"uncorrected_energy_over_this_in_hse06_ev": 0.26, "unpaired_electrons": 0}], "unpaired_electrons_tried_in_either_method": [0], "starts": {"HSE06": 2, "r²SCAN": 12}, "largest_force_ev_per_angstrom": 0.013, "relaxed_positions_of_atoms_that_moved_over_0.15_angstrom": {"O1": [7.32, 3.16, 3.28], "O6": [10.74, 7.21, -0.82], "O15": [3.89, 5.92, 3.95], "O16": [8.85, 2.52, 5.89], "O17": [1.43, 1.16, 2.52], "O19": [3.49, 9.07, 10.77], "O24": [4.14, 8.04, 2.54], "O31": [6.34, 8.34, 6.89], "O33": [9.31, 9.99, 1.06], "O37": [7.55, 8.16, 4.05], "O38": [6.21, 9.2, 1.76], "O39": [5.26, 5.96, 1.56], "O54": [5.08, 8.62, 4.75], "O55": [-0.5, 8.27, 2.86], "O59": [9.23, 0.31, 3.71], "Sc70": [4.4, 7.67, 6.38], "Sc75": [2.34, 7.38, 3.36], "Sc81": [8.08, 8.53, 1.94], "Sc85": [4.03, 7.42, 0.62], "Sc87": [4.25, 9.87, 3.33], "Sc88": [5.74, 7.01, 3.34], "Sc89": [9.88, 0.86, 5.48], "Sc92": [8.96, 1.22, 1.89], "Sc99": [5.53, 10.36, 0.33], "Sc105": [0.23, 10.05, 3.14], "O106": [2.09, 9.37, 2.64]}}]}